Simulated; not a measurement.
{"formula": "SmFeSb3", "space_group": "Pbcm", "property": "magnetic ground state among collinear orders", "method": {"name": "r²SCAN", "program": "our DFT code", "known_error": "On metals of V to Ni other than oxides and halides in our tests, it told rightly whether a magnet has a net moment or is an antiferromagnet in 82 of 96, made strong magnets' net moments 14% too large on average, and gave moments to 13 of 22 that have no magnetic order. Its competing phases and elements may have used any of our builds. Put on one zero, their energies agreed within 0.13 meV per atom in nine of ten, but about one magnetic run in fifty ended in another state."}, "notes": ["The moments are spins alone, and a site's is that within a sphere whose radius is about 0.4 of its atom's shortest bond.", "A label such as Sm1 counts that element's sites, in the structure's order.", "Sm is calculated as trivalent, with its 4f electrons held in the core, so their moment and levels are left out. Its PAW file is pslibrary's, regenerated with an added f projector that was set by agreement with VASP.", "r²SCAN puts the magnetic metals Cr, Fe and Co too low in energy beside many of their compounds, so one that has been made can seem unstable, most of all where that element is among its competing phases.", "Plain r²SCAN's moments in the antiferromagnetic metals that we tested were about right where the measured ones are large, but 1 to 2 μB too high where those are about 2 μB or less. Plain r²SCAN also gives moments, small or large, to many metals that have no magnetic order.", "It has no run with spin–orbit coupling, since our DFT code can't add it with our PAW files that hold 4f electrons in the core, and we run VASP with it for magnetic cells of at most 48 atoms, where this one has 80."], "caution": "Some of these results are doubtful; see the notes after them.", "structure": {"cell": {"a": 12.828, "b": 6.256, "c": 12.137}, "sites": [["Sm", "4c", 0.1971, 0.25, 0], ["Sm", "4d", 0.1901, 0.7179, 0.25], ["Fe", "8e", 0.4003, 0.5479, 0.6453], ["Sb", "4c", 0.4691, 0.25, 0], ["Sb", "4c", 0.7256, 0.25, 0], ["Sb", "4d", 0.2742, 0.2246, 0.25], ["Sb", "4d", 0.4346, 0.5884, 0.25], ["Sb", "8e", 0.003, 0.5148, 0.6233]], "relaxed_in": "r²SCAN", "starting_structure": "a measured one from the Crystallography Open Database"}, "values": {"magnetic_order_without_4f_moments": "antiferromagnetic", "kind_of_order_is_decided_in_this_method": true, "net_moment_without_4f_moments_μB_per_formula_unit": 0.0, "site_moments_without_4f_moments_μB": {"Sm1": [0.04, -0.04], "Fe": [2.58, -2.58], "Sb1": [0.03, -0.03], "Sb2": [0.04, -0.04]}, "list_of_orders": [{"order": "the ground state's order (spins opposed in none of the Fe–Fe pairs at 2.53 Å, all at 4.06 Å, none at 4.30 Å and none at 10.75 Å)", "energy_meV_per_magnetic_atom": -64}, {"order": "spins opposed in none of the Fe–Fe pairs at 2.53 Å, all at 4.06 Å, none at 4.30 Å and all at 10.75 Å", "energy_meV_per_magnetic_atom": -64}, {"order": "spins opposed in none of the Fe–Fe pairs at 2.53 Å, all at 4.06 Å, all at 4.30 Å and none at 10.75 Å", "energy_meV_per_magnetic_atom": -40}, {"order": "spins opposed in none of the Fe–Fe pairs at 2.53 Å, all at 4.06 Å, all at 4.30 Å and all at 10.75 Å", "energy_meV_per_magnetic_atom": -38}, {"order": "parallel spins", "energy_meV_per_magnetic_atom": 0}, {"order": "spins opposed in all of the Fe–Fe pairs at 2.53 Å, all at 4.06 Å, none at 4.30 Å and all at 10.75 Å", "energy_meV_per_magnetic_atom": 83}]}, "ground_state": {"method": "r²SCAN", "program": "our DFT code", "energy_above_hull_meV_per_atom": 54}, "notes_on_the_results": {"notes": ["By their coarse meshes of k-points, the list's energies can be several meV off.", "Spins are parallel out to 2.54 Å, and opposed in all of the Fe–Fe pairs at 4.04 Å and in none at 4.34 Å. The spins form (100) layers 2.6 to 10.3 Å apart, two up and two down.", "This is the lowest state found from 39 collinear starts. The list's distances and energies, per Fe, are from rougher runs with fewer k-points, on the structure relaxed from parallel spins. With the two compared states relaxed and with the full k-points, this state lies 65 meV per Fe below parallel spins. The list leaves out further states, from −22 up."]}}